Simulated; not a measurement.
{"formula": "BaCuSeF", "space_group": "P4/nmm", "property": "relaxed structure and ground state", "method": {"name": "r²SCAN-L", "program": "VASP 6.6.1", "in_general": "The crystal is relaxed with density functional theory in VASP, a plane-wave PAW code, using r²SCAN-L, a meta-GGA functional that takes the density's Laplacian in place of the orbitals' kinetic energy, with spin. DFT starts from a learned potential's guess (PET-MAD or PET-OMat) where that lies near the starting structure, and from the starting structure too where the guess goes far. A few collinear magnetic orders are tried wherever a moment survives, and the relaxation keeps the starting symmetry unless such an order lowers it. All this is at 0 K, for perfectly ordered crystals, without zero-point energy, spin–orbit coupling, a Hubbard U or long-range dispersion forces. VASP gives the energies, forces and stresses, and our own optimiser moves the atoms and the cell, with the stress corrected for the finite cutoff. With moments it converges badly in VASP at these settings. In our tests on 16 small magnets a tenth of its runs failed, and only four crystals had a result after four or more hours on 16 CPUs. Four elements that it doesn't take here converged in it to energies that seem too low by over 0.1 eV per atom, and a compound could do the same.", "caveats": ["In our tests this functional took one or more elements, which it isn't run on, to energies that seem too low by over 0.1 eV per atom. A compound could do the same."]}, "values": {"volume_Å3_per_atom": 20.44, "density_g_per_cm3": 6.07, "formation_energy_eV_per_atom": -2.157, "band_gap_eV": 1.65, "least_direct_gap_eV": 1.65, "magnetic_order": "none"}, "structure": {"origin_choice": 2, "cell": {"a": 4.232, "c": 9.13}, "sites": [["Ba", "2c", 0.25, 0.25, 0.329], ["Cu", "2a", 0.75, 0.25, 0], ["Se", "2c", 0.25, 0.25, 0.8463], ["F", "2b", 0.75, 0.25, 0.5]], "relaxed_in": "r²SCAN-L", "starting_structure": "a calculated one from the Materials Project", "before_relaxation": {"space_group": "P4/nmm", "origin_choice": 2, "cell": {"a": 4.264, "c": 9.247}, "sites": [["Ba", "2c", 0.25, 0.25, 0.3276], ["Cu", "2a", 0.75, 0.25, 0], ["Se", "2c", 0.25, 0.25, 0.8488], ["F", "2b", 0.75, 0.25, 0.5]]}}, "notes_on_the_results": {"notes": ["Relaxed BaCuSeF: space group P4/nmm, 8 atoms in the primitive cell, 20.44 Å³ per atom, 6.07 g/cm³", "Neighbours: Ba has 4 F at 2.63 Å and 4 Se at 3.39 Å [BaF₄Se₄ square antiprism]. Cu has 4 Se at 2.54 Å and 4 Cu at 2.99 Å [CuSe₄ tetrahedron]. Se has 4 Cu at 2.54 Å and 4 Ba at 3.39 Å. F has 4 Ba at 2.63 Å. The shortest Ba–Cu distance is 3.67 Å.", "Formation energy: −2.157 eV per atom, from bcc Ba (space group Im-3m), fcc Cu (space group Fm-3m), trigonal Se (space group P3_121) and F₂ molecules.", "Magnetism: no moments survive from a start with parallel spins.", "Band gap (r²SCAN-L): 1.65 eV, direct, at Γ."]}, "run_times": {"this_calculation": ["VASP, r²SCAN-L single point, 2 runs (8 atoms): 2.4 min (32 k-points, spin-polarised, light settings) and 4.4 min (128 k-points) on 4 vCPUs (AMD EPYC).", "The learned potential PET-OMat, finite-difference Hessian to precondition DFT's relaxation (8 atoms): 9 s on 4 vCPUs (AMD EPYC).", "VASP, r²SCAN-L relaxation (8 atoms, 32 k-points, 3 steps): 7.0 min on 4 vCPUs (AMD EPYC).", "VASP, r²SCAN-L single point with band energies (8 atoms, 64 k-points, bands at 61 k-points): 6.5 min on 4 vCPUs (AMD EPYC).", "Together these used 82 vCPU-minutes."]}}